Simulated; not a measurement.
{"formula": "PtCu3", "space_group": "Pm-3m", "property": "relaxed structure and ground state", "method": {"name": "PBEsol", "program": "dft", "in_general": "The crystal is relaxed with density functional theory in a plane-wave PAW code, using PBEsol, a GGA functional, with spin. DFT starts from a learned potential's guess (PET-MAD or PET-OMat) where that lies near the starting structure, and from the starting structure too where the guess goes far. A few collinear magnetic orders are tried wherever a moment survives, and the relaxation keeps the starting symmetry unless such an order lowers it. All this is at 0 K, for perfectly ordered crystals, without zero-point energy, spin–orbit coupling, a Hubbard U or long-range dispersion forces."}, "values": {"volume_Å3_per_atom": 12.33, "density_g_per_cm3": 12.99, "formation_energy_eV_per_atom": -0.129, "band_gap_eV": 0.0, "magnetic_order": "none"}, "structure": {"cell": {"a": 3.667}, "sites": [["Pt", "1a", 0, 0, 0], ["Cu", "3c", 0, 0.5, 0.5]], "relaxed_in": "PBEsol", "starting_structure": "a calculated one from the Materials Project", "before_relaxation": {"space_group": "Pm-3m", "cell": {"a": 3.683}, "sites": [["Pt", "1a", 0, 0, 0], ["Cu", "3c", 0, 0.5, 0.5]]}}, "notes_on_the_results": {"notes": ["Relaxed PtCu₃: space group Pm-3m, 4 atoms in the primitive cell, 12.33 Å³ per atom, 12.99 g/cm³", "Neighbours: Pt has 12 Cu at 2.59 Å [cuboctahedron]. Cu has 4 Pt at 2.59 Å and 8 Cu at 2.59 Å [cuboctahedron]. The shortest Pt–Pt distance is 3.67 Å.", "Formation energy: −0.129 eV per atom, from fcc Pt (space group Fm-3m) and fcc Cu (space group Fm-3m).", "Magnetism: no moments. No lower state came from starting with parallel spins.", "Band gap (PBEsol): none, so it is a metal. The density of states at the Fermi level, averaged over about 0.1 eV, is 0.45 per eV per atom."]}, "run_times": {"this_calculation": ["PBEsol single point, 4 runs (4 atoms): from 3 s (256 k-points, spin-polarised) to 3 s (686 k-points, spin-polarised, light settings) on 4 vCPUs (AMD EPYC), summing to 12 s.", "PBEsol relaxation, 2 runs (4 atoms, 5 steps): 4 s (686 k-points) and 9 s (4,394 k-points) on 4 vCPUs (AMD EPYC).", "PBEsol single point with band energies (4 atoms, 864 k-points, bands at 176 k-points): 4 s on 4 vCPUs (AMD EPYC).", "Together these used 1.9 vCPU-minutes."]}}